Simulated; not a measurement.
{"material": "amorphous SiO₂/largely crystalline HfO₂ with an oxide layer of 75% Lu and 25% Be", "family": "dipole layers between amorphous silica and largely crystalline hafnia", "design": {"dopant": "Lu", "codopant": "Be", "share": 25}, "added_cations_1e14_per_cm2": {"Be": 1.81, "Lu": 5.44}, "method": "Learned potentials made this structure. NEP89 quenched the two films, and PET-MAD relaxed them, and then, with every mass set to 25 u, melted the middle of the stack at 5000 K, held it at 3200 K for 4.5 ps, cooled it to 1400 K in 9 ps and then to 100 K, and relaxed it. r²SCAN at 500 eV (PAW, Γ point, dipole correction) then relaxed it for up to 12 steps, towards 0.12 eV/Å. Atoms tagged 0 stayed where the potentials put them, and those tagged 2 moved as one body. The undoped stacks' and crystalline oxides' values were calculated beforehand in the DFT code, with the same PAW files. A threshold shift is the vacuum step of a blank, which is the same stack with a layer of HfO₂, less this stack's.", "check_against_measurements": "This method missed its check: for six elements, differences between mean shifts were 0.32 V off, where 0.25 was allowed and predicting no change gives 0.44. That supports a large change's direction, and not its size. The other quantities are unchecked. No measured shift was compared for Be. No measured shift was compared for Lu.", "limits": "There is no silicon channel, gate metal or fixed charge, and the layer was put at the interface by hand. The potentials have no explicit long-range electrostatics. PET-MAD's energies favour large dipoles more than r²SCAN's do, so it probably exaggerates differences between layers. The slab's free faces can set its gap. The melt's height is fixed by an assumed volume for each oxide, which the added thickness mostly repeats.", "note": "This is one small glass. Its step scatters from glass to glass by 0.6 to 1.2 V, depending on the layer, so only the mean of many is a prediction. A state's shares are as the DFT code divides it among the atoms, and another division would give other shares.", "zero_of_the_shifts": "The blank only adds HfO₂ to HfO₂, which should shift nothing, yet its vacuum step lies 0.26 ± 0.05 V from that of the stack with no layer, for an unknown cause. So the zero of these shifts is unsure by about that much, and those from the blank were mostly more negative than the measured ones. This layer's mean shift is negative from the blank and positive from the stack with no layer, so the calculation doesn't show which way it moves a threshold.", "threshold_shift_of_all_cells_V": {"mean": -0.246, "standard_error": 0.077, "cells": 128, "mean_from_the_stack_with_no_layer": 0.019}, "r2SCAN": {"vacuum_step_hafnia_less_silica_eV": -1.845, "slab_gap_eV": 3.372, "highest_filled_state_shares": {"O": 0.91, "Si": 0.02, "Hf": 0.02, "Be": 0.0, "Lu": 0.04}, "lowest_empty_state_shares": {"O": 0.43, "Si": 0.0, "Hf": 0.56, "Be": 0.0, "Lu": 0.01}, "threshold_shift_V": 0.422, "largest_force_left_eV_per_angstrom": 0.094, "dopants": {"Be": {"effective_coordination_number": 3.45, "oxygen_bond_angstrom": 1.61, "share_of_its_oxygens_on_Si": 0.0, "share_of_its_oxygens_on_Hf": 1.0}, "Lu": {"effective_coordination_number": 4.74, "oxygen_bond_angstrom": 2.168, "share_of_its_oxygens_on_Si": 0.48, "share_of_its_oxygens_on_Hf": 0.63}}, "Si_O_Si_bridges": 39, "oxygens_on_one_Si": 18, "O_O_bonds": 0}, "structure_from_the_learned_potentials": {"cell_angstrom": [10.5, 10.5, 29.0], "elements": "O O Si O O O O O O Si Si O Si Si Si O O O Si O O O Si O O O Si Si O O Si O O O Si O Si O O Si O O O O O Si O Si O Si Si O O Si Si Si O O O O O Si O O O O Si Si O O O O Hf Hf O Hf O O Hf O Hf O O Hf Hf O Hf O Hf O O O O O O Hf O O O O O Hf O Hf O O Hf Hf O O Hf O O O O O O O O O Hf O O O O Hf O O Hf Hf Hf O O Hf O Hf Hf O O O O O Hf O O O Be O Lu O Be O O Lu O O Lu Lu O Lu Lu O O", "tags": "1000010001111101010001000001111010010001110111011001110010010001001010101112121211112221212222111111221111212121222121221211221211112222222211221111111111111111111", "positions_angstrom": [[5.186, 4.54, 10.296], [2.27, 1.735, 8.517], [4.449, 5.534, 6.319], [8.019, 7.15, 5.327], [8.524, 3.012, 6.551], [0.613, 4.134, 10.54], [5.318, 6.712, 5.579], [0.569, 9.319, 8.767], [6.514, 10.289, 7.817], [2.823, 0.745, 9.73], [3.374, 10.04, 14.099], [5.943, 8.804, 9.963], [0.278, 0.699, 11.594], [7.191, 7.792, 13.856], [6.81, 8.898, 8.635], [7.826, 3.68, 14.289], [5.598, 1.404, 5.954], [8.377, 8.983, 9.293], [6.651, 0.181, 6.219], [6.735, 7.722, 7.525], [9.37, 0.597, 7.97], [6.679, 0.696, 19.919], [8.494, 4.187, 7.664], [1.124, 5.967, 8.442], [9.398, 8.479, 7.018], [2.342, 7.92, 7.296], [1.857, 1.486, 6.929], [9.729, 3.297, 10.316], [4.124, 1.258, 10.539], [8.726, 7.642, 13.298], [8.025, 2.524, 15.333], [7.057, 4.287, 8.364], [3.459, 2.495, 12.829], [2.818, 5.676, 6.225], [5.484, 4.293, 8.709], [9.914, 1.702, 10.62], [4.62, 2.615, 6.452], [8.17, 0.663, 5.782], [8.886, 5.684, 7.248], [6.023, 7.729, 11.201], [0.531, 1.437, 12.986], [4.587, 7.028, 11.17], [1.88, 10.378, 6.697], [6.334, 8.469, 12.618], [10.098, 9.701, 11.842], [1.106, 5.599, 10.049], [4.791, 5.529, 7.915], [3.751, 3.818, 13.7], [7.25, 6.714, 10.958], [1.972, 9.331, 7.931], [1.638, 6.504, 6.976], [8.506, 3.88, 11.16], [7.217, 8.815, 15.119], [4.092, 5.513, 11.097], [9.27, 1.555, 6.647], [6.573, 7.714, 5.905], [0.245, 6.739, 10.776], [0.367, 1.914, 6.37], [4.869, 4.063, 5.72], [5.982, 2.238, 12.157], [4.868, 2.918, 8.053], [9.285, 6.987, 6.365], [3.149, 9.836, 8.923], [4.185, 4.966, 12.611], [9.59, 3.572, 8.692], [6.321, 9.27, 5.432], [4.564, 1.51, 12.105], [9.541, 9.507, 8.274], [1.692, 0.481, 10.822], [3.066, 2.214, 6.132], [2.678, 5.521, 10.419], [0.346, 6.641, 5.974], [3.397, 6.773, 17.922], [5.669, 5.36, 15.837], [7.082, 3.318, 19.41], [3.16, 0.77, 22.136], [6.652, 8.672, 19.399], [8.41, 9.862, 21.657], [5.003, 9.891, 19.549], [6.658, 7.457, 23.67], [1.422, 1.045, 19.193], [3.705, 5.905, 16.028], [0.601, 2.869, 19.021], [8.223, 10.336, 15.787], [10.159, 6.018, 22.147], [3.156, 4.644, 23.621], [8.413, 3.353, 23.244], [6.826, 5.732, 20.127], [4.911, 8.605, 23.241], [8.153, 3.05, 16.909], [1.411, 7.134, 21.855], [4.908, 1.888, 21.85], [4.91, 7.136, 21.852], [3.157, 9.894, 23.604], [9.171, 5.198, 19.124], [8.383, 9.905, 19.545], [6.42, 6.415, 14.313], [10.08, 0.474, 19.989], [0.231, 3.97, 15.919], [9.225, 8.319, 18.604], [10.158, 7.456, 23.67], [3.16, 6.017, 22.147], [7.561, 5.623, 16.762], [1.748, 4.356, 19.521], [2.301, 9.123, 13.39], [3.205, 0.499, 20.036], [6.659, 6.02, 22.144], [6.676, 1.936, 17.998], [10.163, 2.203, 23.664], [10.213, 6.489, 16.62], [8.41, 8.608, 23.242], [5.118, 3.202, 17.581], [8.415, 4.612, 21.664], [1.414, 1.888, 21.845], [1.405, 9.859, 21.657], [1.009, 6.603, 14.127], [6.662, 9.9, 23.613], [3.857, 8.708, 18.388], [4.915, 9.86, 21.658], [10.164, 4.646, 23.621], [0.2, 8.365, 17.169], [3.16, 2.2, 23.67], [1.797, 5.395, 17.86], [5.34, 6.125, 17.917], [4.905, 4.61, 21.665], [4.909, 3.353, 23.245], [9.292, 1.486, 15.107], [6.66, 4.646, 23.615], [3.25, 10.204, 16.908], [1.556, 5.607, 15.625], [9.338, 4.752, 17.171], [3.266, 5.929, 19.908], [8.408, 7.137, 21.853], [10.162, 0.768, 22.137], [6.66, 2.206, 23.666], [1.41, 8.603, 23.242], [6.66, 0.771, 22.138], [3.162, 7.454, 23.673], [10.159, 9.898, 23.612], [8.411, 1.888, 21.85], [2.635, 1.613, 17.517], [3.329, 3.236, 19.379], [1.412, 3.352, 23.243], [1.41, 4.608, 21.662], [5.05, 3.855, 14.673], [10.029, 9.321, 15.578], [8.006, 4.499, 20.028], [2.046, 7.793, 16.715], [0.386, 8.498, 13.669], [2.507, 0.618, 15.096], [3.742, 2.551, 17.998], [5.03, 0.504, 17.846], [8.103, 0.266, 17.721], [6.92, 4.044, 12.404], [2.364, 3.99, 14.515], [4.185, 9.382, 15.366], [7.438, 6.882, 18.525], [5.184, 4.479, 19.468], [1.273, 10.014, 17.885], [9.083, 7.812, 11.181], [1.027, 2.185, 14.781], [6.859, 1.397, 15.675], [4.41, 0.178, 13.021]]}, "structure_after_r2SCAN": {"cell_angstrom": [10.5, 10.5, 29.0], "elements": "O O Si O O O O O O Si Si O Si Si Si O O O Si O O O Si O O O Si Si O O Si O O O Si O Si O O Si O O O O O Si O Si O Si Si O O Si Si Si O O O O O Si O O O O Si Si O O O O Hf Hf O Hf O O Hf O Hf O O Hf Hf O Hf O Hf O O O O O O Hf O O O O O Hf O Hf O O Hf Hf O O Hf O O O O O O O O O Hf O O O O Hf O O Hf Hf Hf O O Hf O Hf Hf O O O O O Hf O O O Be O Lu O Be O O Lu O O Lu Lu O Lu Lu O O", "tags": "1000010001111101010001000001111010010001110111011001110010010001001010101112121211112221212222111111221111212121222121221211221211112222222211221111111111111111111", "positions_angstrom": [[5.192, 4.605, 10.277], [2.27, 1.735, 8.517], [4.449, 5.534, 6.319], [8.019, 7.15, 5.327], [8.524, 3.012, 6.551], [0.678, 4.146, 10.518], [5.318, 6.712, 5.579], [0.569, 9.319, 8.767], [6.514, 10.289, 7.817], [2.869, 0.76, 9.704], [3.598, 10.122, 13.966], [5.982, 8.798, 9.982], [0.338, 0.712, 11.544], [7.34, 7.844, 13.851], [6.81, 8.898, 8.635], [7.985, 3.829, 14.21], [5.598, 1.404, 5.954], [8.377, 8.974, 9.284], [6.651, 0.181, 6.219], [6.735, 7.722, 7.525], [9.37, 0.597, 7.97], [7.002, 0.862, 19.77], [8.494, 4.187, 7.664], [1.124, 5.967, 8.442], [9.398, 8.479, 7.018], [2.342, 7.92, 7.296], [1.857, 1.486, 6.929], [9.786, 3.323, 10.303], [4.184, 1.319, 10.455], [8.86, 7.684, 13.272], [8.252, 2.646, 15.206], [7.057, 4.287, 8.364], [3.576, 2.555, 12.755], [2.818, 5.676, 6.225], [5.484, 4.293, 8.709], [9.959, 1.732, 10.615], [4.62, 2.615, 6.452], [8.17, 0.663, 5.782], [8.886, 5.684, 7.248], [6.058, 7.758, 11.248], [0.651, 1.388, 12.95], [4.6, 7.111, 11.21], [1.88, 10.378, 6.697], [6.462, 8.533, 12.622], [10.15, 9.716, 11.758], [1.14, 5.626, 10.048], [4.791, 5.529, 7.915], [3.938, 3.855, 13.638], [7.238, 6.667, 11.046], [1.972, 9.331, 7.931], [1.638, 6.504, 6.976], [8.598, 3.952, 11.152], [7.419, 8.868, 15.12], [4.129, 5.59, 11.088], [9.27, 1.555, 6.647], [6.573, 7.714, 5.905], [0.281, 6.763, 10.786], [0.367, 1.914, 6.37], [4.869, 4.063, 5.72], [6.074, 2.41, 12.012], [4.868, 2.918, 8.053], [9.285, 6.987, 6.365], [3.149, 9.836, 8.923], [4.305, 5.044, 12.59], [9.59, 3.572, 8.692], [6.321, 9.27, 5.432], [4.697, 1.612, 11.986], [9.541, 9.507, 8.274], [1.751, 0.486, 10.797], [3.066, 2.214, 6.132], [2.706, 5.59, 10.438], [0.346, 6.641, 5.974], [3.673, 6.926, 17.776], [5.899, 5.347, 15.789], [7.386, 3.492, 19.265], [3.488, 0.94, 21.977], [6.967, 8.846, 19.238], [8.738, 10.031, 21.498], [5.318, 10.043, 19.386], [6.987, 7.626, 23.511], [1.743, 1.196, 19.024], [3.955, 5.963, 15.942], [0.913, 3.017, 18.88], [8.452, 10.451, 15.635], [10.488, 6.187, 21.988], [3.484, 4.813, 23.462], [8.741, 3.522, 23.084], [7.152, 5.913, 19.968], [5.239, 8.774, 23.082], [8.419, 3.17, 16.778], [1.739, 7.303, 21.696], [5.236, 2.058, 21.691], [5.238, 7.305, 21.693], [3.486, 10.064, 23.445], [9.489, 5.364, 18.991], [8.709, 10.071, 19.386], [6.575, 6.457, 14.256], [10.402, 0.636, 19.834], [0.469, 4.086, 15.818], [9.55, 8.483, 18.475], [10.486, 7.625, 23.511], [3.488, 6.186, 21.988], [7.815, 5.73, 16.639], [2.042, 4.512, 19.377], [2.509, 9.203, 13.287], [3.526, 0.667, 19.878], [6.987, 6.19, 21.985], [6.979, 2.083, 17.874], [10.492, 2.373, 23.505], [10.462, 6.637, 16.5], [8.738, 8.777, 23.083], [5.432, 3.398, 17.404], [8.743, 4.782, 21.505], [1.742, 2.057, 21.686], [1.733, 10.029, 21.498], [1.246, 6.678, 13.999], [6.99, 10.069, 23.454], [4.161, 8.866, 18.234], [5.243, 10.03, 21.499], [10.493, 4.815, 23.462], [0.486, 8.514, 17.006], [3.488, 2.37, 23.511], [2.041, 5.57, 17.745], [5.619, 6.287, 17.79], [5.234, 4.779, 21.506], [5.237, 3.522, 23.086], [9.519, 1.623, 14.987], [6.988, 4.816, 23.456], [3.562, 10.366, 16.759], [1.802, 5.718, 15.51], [9.602, 4.888, 17.039], [3.564, 6.094, 19.768], [8.736, 7.306, 21.694], [10.49, 0.938, 21.978], [6.988, 2.376, 23.507], [1.738, 8.773, 23.082], [6.988, 0.94, 21.979], [3.49, 7.623, 23.514], [10.487, 10.067, 23.453], [8.739, 2.057, 21.691], [2.943, 1.788, 17.346], [3.638, 3.413, 19.201], [1.741, 3.522, 23.084], [1.738, 4.778, 21.503], [5.255, 3.877, 14.57], [10.262, 9.443, 15.424], [8.314, 4.682, 19.874], [2.313, 7.904, 16.569], [0.589, 8.562, 13.511], [2.764, 0.718, 14.962], [4.042, 2.741, 17.822], [5.335, 0.682, 17.709], [8.398, 0.408, 17.56], [6.993, 4.251, 12.346], [2.573, 4.061, 14.468], [4.433, 9.478, 15.226], [7.748, 7.061, 18.348], [5.491, 4.66, 19.312], [1.588, 10.163, 17.722], [9.098, 7.821, 11.152], [1.239, 2.263, 14.669], [7.094, 1.512, 15.541], [4.626, 0.264, 12.887]]}, "run_times": ["melt and quench of 2 cells with the learned potential PET-MAD, 64 runs (163 atoms): 2,660 to 5,688 s each on 4 vCPUs (AMD EPYC, Intel Xeon).", "r²SCAN relaxation, 128 runs (163 atoms): 134 to 571 s each on 16 vCPUs (AMD EPYC, Intel Xeon).", "HSE06 single point, 4 runs (163 atoms): 427 to 854 s each on 16 vCPUs (AMD EPYC, Intel Xeon)."]}